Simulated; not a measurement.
{"formula": "CsNdP4O12", "space_group": "P2_1", "property": "Raman spectrum", "method": {"name": "harmonic modes at Γ, from force constants, Born charges and Raman tensors by perturbation theory in r²SCAN, with Placzek's formula for a powder's areas at 532 nm and 300 K, off resonance", "program": "Our DFT code, with our own scripts for the modes, their symmetries and their areas", "known_error": "In our tests on 40 insulators, half of 110 measured Raman lines were met within 1.4%, and nine in ten within 7%; the line of largest area was the one that is measured strongest in 8 of 10 crystals (whose spectra we took from memory), and no efficiency was set against a measured one."}, "notes": ["Strongest means of largest area. Widths aren't calculated, and a narrow line may stand taller.", "Only a few kinds of bond are examined in naming a mode's motion, so it may also stretch others.", "Our tests of these vibrations against measurement had no crystal with a partly filled 4f shell in the core.", "Stability away from Γ wasn't calculated.", "The remaining notes are on the crystal's structure and ground state.", "A real form can lie above another if it is made at high pressure or temperature. DFT can also misrank two forms, as r²SCAN puts rutile above anatase, and hcp Co above bcc.", "Nd is calculated as trivalent, with its 4f electrons held in the core, so their moment and levels are left out. Its PAW file is pslibrary's, regenerated with an added f projector that was set by agreement with VASP.", "The gap in r²SCAN is usually too narrow, but the 4f levels that are left out, above all Pr's and Tb's, can really lie inside a wide gap, and make the real one narrower still."], "structure": {"cell": {"a": 7.165, "b": 9.234, "c": 8.832, "beta": 99.6}, "sites": [["Cs", "2a", 0.1704, 0.0002, 0.1759], ["Nd", "2a", 0.2989, 0.1646, 0.6973], ["P", "2a", 0.1453, 0.5369, 0.5427], ["P", "2a", 0.1927, 0.5919, 0.2267], ["P", "2a", 0.4164, 0.3915, 0.0699], ["P", "2a", 0.4405, 0.773, 0.6256], ["O", "2a", 0.0091, 0.1369, 0.8164], ["O", "2a", 0.0405, 0.1116, 0.4918], ["O", "2a", 0.1579, 0.4004, 0.632], ["O", "2a", 0.225, 0.4653, 0.1099], ["O", "2a", 0.2247, 0.5054, 0.3867], ["O", "2a", 0.2919, 0.6467, 0.6386], ["O", "2a", 0.3455, 0.702, 0.2335], ["O", "2a", 0.3466, 0.9157, 0.5937], ["O", "2a", 0.36, 0.3194, 0.9204], ["O", "2a", 0.4244, 0.9972, 0.9087], ["O", "2a", 0.4216, 0.2198, 0.4696], ["O", "2a", 0.4532, 0.2671, 0.198]], "relaxed_in": "r²SCAN", "starting_structure": "a calculated one from the Materials Project"}, "values": {"lines_allowed_by_symmetry": 105, "strongest_line_cm-1": 1183, "strongest_line_percent_of_area": 19, "strongest_line_efficiency_1e-9_per_cm_per_sr": 34, "total_efficiency_1e-9_per_cm_per_sr": 180, "lines": [{"frequency_cm-1": 35, "symmetry": "A", "area_percent_of_strongest": null, "kinetic_energy_and_motion": "Cs 96%"}, {"frequency_cm-1": 42, "symmetry": "B", "area_percent_of_strongest": null, "kinetic_energy_and_motion": "Cs 76%"}, {"frequency_cm-1": 44, "symmetry": "B", "area_percent_of_strongest": null, "kinetic_energy_and_motion": "O 73%"}, {"frequency_cm-1": 51, "symmetry": "A", "area_percent_of_strongest": 1, "kinetic_energy_and_motion": "Cs 82%"}, {"frequency_cm-1": 56, "symmetry": "B", "area_percent_of_strongest": 2, "kinetic_energy_and_motion": "Cs 86%"}, {"frequency_cm-1": 62, "symmetry": "A", "area_percent_of_strongest": 1, "kinetic_energy_and_motion": "Cs 70%"}, {"frequency_cm-1": 66, "symmetry": "B", "area_percent_of_strongest": "<1", "kinetic_energy_and_motion": "Cs 76%"}, {"frequency_cm-1": 76, "symmetry": "A", "area_percent_of_strongest": 1, "kinetic_energy_and_motion": "O 40%, Nd 31%"}, {"frequency_cm-1": 78, "symmetry": "A", "area_percent_of_strongest": 10, "kinetic_energy_and_motion": "O 71%, Nd 15%"}, {"frequency_cm-1": 83, "symmetry": "B", "area_percent_of_strongest": 3, "kinetic_energy_and_motion": "O 91%"}, {"frequency_cm-1": 83, "symmetry": "A", "area_percent_of_strongest": 12, "kinetic_energy_and_motion": "O 65%, P 21%"}, {"frequency_cm-1": 88, "symmetry": "A", "area_percent_of_strongest": 4, "kinetic_energy_and_motion": "O 87%"}, {"frequency_cm-1": 99, "symmetry": "B", "area_percent_of_strongest": "<1", "kinetic_energy_and_motion": "O 73%, P 20%"}, {"frequency_cm-1": 109, "symmetry": "B", "area_percent_of_strongest": 6, "kinetic_energy_and_motion": "O 69%, P 23%"}, {"frequency_cm-1": 121, "symmetry": "A", "area_percent_of_strongest": 4, "kinetic_energy_and_motion": "O 59%, P 30%"}, {"frequency_cm-1": 124, "symmetry": "A", "area_percent_of_strongest": 6, "kinetic_energy_and_motion": "O 50%, P 24%, Nd 24%"}, {"frequency_cm-1": 132, "symmetry": "B", "area_percent_of_strongest": "<1", "kinetic_energy_and_motion": "O 59%, P 22%, Nd 18%"}, {"frequency_cm-1": 135, "symmetry": "B", "area_percent_of_strongest": "<1", "kinetic_energy_and_motion": "Nd 61%, O 32%"}, {"frequency_cm-1": 144, "symmetry": "A", "area_percent_of_strongest": 2, "kinetic_energy_and_motion": "O 70%, P 20%"}, {"frequency_cm-1": 150, "symmetry": "A", "area_percent_of_strongest": 5, "kinetic_energy_and_motion": "O 48%, Nd 35%, P 17%"}, {"frequency_cm-1": 151, "symmetry": "B", "area_percent_of_strongest": 1, "kinetic_energy_and_motion": "O 66%, P 21%"}, {"frequency_cm-1": 158, "symmetry": "B", "area_percent_of_strongest": 2, "kinetic_energy_and_motion": "O 66%, P 23%"}, {"frequency_cm-1": 159, "symmetry": "A", "area_percent_of_strongest": 2, "kinetic_energy_and_motion": "O 57%, Nd 33%"}, {"frequency_cm-1": 162, "symmetry": "B", "area_percent_of_strongest": "<1", "kinetic_energy_and_motion": "O 51%, Nd 31%, P 18%"}, {"frequency_cm-1": 167, "symmetry": "A", "area_percent_of_strongest": 1, "kinetic_energy_and_motion": "O 55%, Nd 32%"}, {"frequency_cm-1": 170, "symmetry": "A", "area_percent_of_strongest": 4, "kinetic_energy_and_motion": "O 56%, Nd 26%, P 18%"}, {"frequency_cm-1": 174, "symmetry": "B", "area_percent_of_strongest": 3, "kinetic_energy_and_motion": "O 62%, Nd 20%, P 18%"}, {"frequency_cm-1": 182, "symmetry": "A", "area_percent_of_strongest": 4, "kinetic_energy_and_motion": "O 66%, Nd 18%, P 16%"}, {"frequency_cm-1": 187, "symmetry": "B", "area_percent_of_strongest": 2, "kinetic_energy_and_motion": "O 51%, Nd 36%"}, {"frequency_cm-1": 203, "symmetry": "B", "area_percent_of_strongest": 2, "kinetic_energy_and_motion": "O 86%"}, {"frequency_cm-1": 209, "symmetry": "A", "area_percent_of_strongest": 4, "kinetic_energy_and_motion": "O 86%"}, {"frequency_cm-1": 214, "symmetry": "A", "area_percent_of_strongest": 3, "kinetic_energy_and_motion": "O 89%"}, {"frequency_cm-1": 216, "symmetry": "B", "area_percent_of_strongest": "<1", "kinetic_energy_and_motion": "O 84%"}, {"frequency_cm-1": 225, "symmetry": "B", "area_percent_of_strongest": 2, "kinetic_energy_and_motion": "O 88%"}, {"frequency_cm-1": 228, "symmetry": "A", "area_percent_of_strongest": 2, "kinetic_energy_and_motion": "O 90%"}, {"frequency_cm-1": 240, "symmetry": "A", "area_percent_of_strongest": 9, "kinetic_energy_and_motion": "O 83%"}, {"frequency_cm-1": 266, "symmetry": "B", "area_percent_of_strongest": "<1", "kinetic_energy_and_motion": "O 89%"}, {"frequency_cm-1": 277, "symmetry": "B", "area_percent_of_strongest": "<1", "kinetic_energy_and_motion": "O 94%"}, {"frequency_cm-1": 279, "symmetry": "A", "area_percent_of_strongest": 10, "kinetic_energy_and_motion": "O 89%"}, {"frequency_cm-1": 293, "symmetry": "B", "area_percent_of_strongest": 2, "kinetic_energy_and_motion": "O 88%"}, {"frequency_cm-1": 296, "symmetry": "A", "area_percent_of_strongest": 11, "kinetic_energy_and_motion": "O 94%"}, {"frequency_cm-1": 310, "symmetry": "A", "area_percent_of_strongest": 12, "kinetic_energy_and_motion": "O 94%"}, {"frequency_cm-1": 312, "symmetry": "B", "area_percent_of_strongest": 4, "kinetic_energy_and_motion": "O 91%"}, {"frequency_cm-1": 320, "symmetry": "B", "area_percent_of_strongest": "<1", "kinetic_energy_and_motion": "O 88%"}, {"frequency_cm-1": 328, "symmetry": "A", "area_percent_of_strongest": 4, "kinetic_energy_and_motion": "O 88%"}, {"frequency_cm-1": 336, "symmetry": "A", "area_percent_of_strongest": 5, "kinetic_energy_and_motion": "O 92%"}, {"frequency_cm-1": 354, "symmetry": "B", "area_percent_of_strongest": 5, "kinetic_energy_and_motion": "O 88%"}, {"frequency_cm-1": 367, "symmetry": "A", "area_percent_of_strongest": 9, "kinetic_energy_and_motion": "O 80%, P 20%"}, {"frequency_cm-1": 375, "symmetry": "B", "area_percent_of_strongest": 6, "kinetic_energy_and_motion": "O 76%, P 24%"}, {"frequency_cm-1": 382, "symmetry": "A", "area_percent_of_strongest": 15, "kinetic_energy_and_motion": "O 77%, P 23%"}, {"frequency_cm-1": 384, "symmetry": "B", "area_percent_of_strongest": 1, "kinetic_energy_and_motion": "O 77%, P 23%"}, {"frequency_cm-1": 388, "symmetry": "A", "area_percent_of_strongest": 6, "kinetic_energy_and_motion": "O 84%, P 15%"}, {"frequency_cm-1": 407, "symmetry": "B", "area_percent_of_strongest": "<1", "kinetic_energy_and_motion": "O 89%"}, {"frequency_cm-1": 423, "symmetry": "B", "area_percent_of_strongest": 3, "kinetic_energy_and_motion": "O 78%, P 21%"}, {"frequency_cm-1": 443, "symmetry": "A", "area_percent_of_strongest": 8, "kinetic_energy_and_motion": "O 83%, P 17%"}, {"frequency_cm-1": 456, "symmetry": "B", "area_percent_of_strongest": "<1", "kinetic_energy_and_motion": "O 73%, P 27%"}, {"frequency_cm-1": 458, "symmetry": "A", "area_percent_of_strongest": "<1", "kinetic_energy_and_motion": "O 86%"}, {"frequency_cm-1": 461, "symmetry": "A", "area_percent_of_strongest": 4, "kinetic_energy_and_motion": "O 63%, P 37%"}, {"frequency_cm-1": 478, "symmetry": "B", "area_percent_of_strongest": "<1", "kinetic_energy_and_motion": "O 75%, P 24%"}, {"frequency_cm-1": 481, "symmetry": "B", "area_percent_of_strongest": "<1", "kinetic_energy_and_motion": "O 84%, P 16%"}, {"frequency_cm-1": 484, "symmetry": "A", "area_percent_of_strongest": 1, "kinetic_energy_and_motion": "O 71%, P 29%"}, {"frequency_cm-1": 489, "symmetry": "A", "area_percent_of_strongest": 2, "kinetic_energy_and_motion": "O 71%, P 29%"}, {"frequency_cm-1": 495, "symmetry": "B", "area_percent_of_strongest": "<1", "kinetic_energy_and_motion": "O 62%, P 38%"}, {"frequency_cm-1": 517, "symmetry": "A", "area_percent_of_strongest": "<1", "kinetic_energy_and_motion": "O 70%, P 30%"}, {"frequency_cm-1": 522, "symmetry": "B", "area_percent_of_strongest": "<1", "kinetic_energy_and_motion": "O 67%, P 33%"}, {"frequency_cm-1": 527, "symmetry": "A", "area_percent_of_strongest": 3, "kinetic_energy_and_motion": "O 65%, P 34%"}, {"frequency_cm-1": 542, "symmetry": "B", "area_percent_of_strongest": 1, "kinetic_energy_and_motion": "O 72%, P 28%"}, {"frequency_cm-1": 546, "symmetry": "B", "area_percent_of_strongest": 1, "kinetic_energy_and_motion": "O 69%, P 31%"}, {"frequency_cm-1": 555, "symmetry": "A", "area_percent_of_strongest": 4, "kinetic_energy_and_motion": "O 73%, P 26%"}, {"frequency_cm-1": 569, "symmetry": "A", "area_percent_of_strongest": "<1", "kinetic_energy_and_motion": "O 75%, P 24%"}, {"frequency_cm-1": 576, "symmetry": "B", "area_percent_of_strongest": "<1", "kinetic_energy_and_motion": "O 81%, P 19%"}, {"frequency_cm-1": 594, "symmetry": "B", "area_percent_of_strongest": "<1", "kinetic_energy_and_motion": "O 68%, P 32%"}, {"frequency_cm-1": 604, "symmetry": "A", "area_percent_of_strongest": 2, "kinetic_energy_and_motion": "O 72%, P 28%"}, {"frequency_cm-1": 673, "symmetry": "A", "area_percent_of_strongest": 61, "kinetic_energy_and_motion": "O 52%, P 48%"}, {"frequency_cm-1": 689, "symmetry": "B", "area_percent_of_strongest": "<1", "kinetic_energy_and_motion": "O 51%, P 49%"}, {"frequency_cm-1": 702, "symmetry": "B", "area_percent_of_strongest": "<1", "kinetic_energy_and_motion": "O 62%, P 38%"}, {"frequency_cm-1": 712, "symmetry": "A", "area_percent_of_strongest": 26, "kinetic_energy_and_motion": "O 51%, P 49%"}, {"frequency_cm-1": 735, "symmetry": "A", "area_percent_of_strongest": 3, "kinetic_energy_and_motion": "P 51%, O 49%"}, {"frequency_cm-1": 748, "symmetry": "B", "area_percent_of_strongest": 1, "kinetic_energy_and_motion": "P 64%, O 36%; stretches P–O"}, {"frequency_cm-1": 776, "symmetry": "B", "area_percent_of_strongest": 1, "kinetic_energy_and_motion": "P 63%, O 37%; stretches P–O"}, {"frequency_cm-1": 781, "symmetry": "A", "area_percent_of_strongest": "<1", "kinetic_energy_and_motion": "P 70%, O 30%; stretches P–O"}, {"frequency_cm-1": 876, "symmetry": "A", "area_percent_of_strongest": 2, "kinetic_energy_and_motion": "O 86%; stretches P–O"}, {"frequency_cm-1": 908, "symmetry": "B", "area_percent_of_strongest": 2, "kinetic_energy_and_motion": "O 83%, P 17%; stretches P–O"}, {"frequency_cm-1": 936, "symmetry": "B", "area_percent_of_strongest": 1, "kinetic_energy_and_motion": "O 83%, P 17%; stretches P–O"}, {"frequency_cm-1": 993, "symmetry": "A", "area_percent_of_strongest": 7, "kinetic_energy_and_motion": "O 80%, P 20%; stretches P–O"}, {"frequency_cm-1": 996, "symmetry": "A", "area_percent_of_strongest": 3, "kinetic_energy_and_motion": "O 80%, P 20%; stretches P–O"}, {"frequency_cm-1": 1026, "symmetry": "B", "area_percent_of_strongest": 1, "kinetic_energy_and_motion": "O 84%, P 16%; stretches P–O"}, {"frequency_cm-1": 1063, "symmetry": "B", "area_percent_of_strongest": 4, "kinetic_energy_and_motion": "O 77%, P 23%; stretches P–O"}, {"frequency_cm-1": 1063, "symmetry": "A", "area_percent_of_strongest": 2, "kinetic_energy_and_motion": "O 84%, P 16%; stretches P–O"}, {"frequency_cm-1": 1078, "symmetry": "A", "area_percent_of_strongest": 7, "kinetic_energy_and_motion": "O 82%, P 18%; stretches P–O"}, {"frequency_cm-1": 1090, "symmetry": "B", "area_percent_of_strongest": 3, "kinetic_energy_and_motion": "O 79%, P 21%; stretches P–O"}, {"frequency_cm-1": 1103, "symmetry": "B", "area_percent_of_strongest": 6, "kinetic_energy_and_motion": "O 87%; stretches P–O"}, {"frequency_cm-1": 1121, "symmetry": "A", "area_percent_of_strongest": 7, "kinetic_energy_and_motion": "O 79%, P 21%; stretches P–O"}, {"frequency_cm-1": 1133, "symmetry": "A", "area_percent_of_strongest": 3, "kinetic_energy_and_motion": "O 79%, P 21%; stretches P–O"}, {"frequency_cm-1": 1159, "symmetry": "B", "area_percent_of_strongest": "<1", "kinetic_energy_and_motion": "O 74%, P 26%; stretches P–O"}, {"frequency_cm-1": 1164, "symmetry": "B", "area_percent_of_strongest": 10, "kinetic_energy_and_motion": "O 73%, P 27%; stretches P–O"}, {"frequency_cm-1": 1183, "symmetry": "A", "area_percent_of_strongest": 100, "kinetic_energy_and_motion": "O 72%, P 28%; stretches P–O"}, {"frequency_cm-1": 1243, "symmetry": "A", "area_percent_of_strongest": 4, "kinetic_energy_and_motion": "O 54%, P 46%; stretches P–O"}, {"frequency_cm-1": 1243, "symmetry": "B", "area_percent_of_strongest": 1, "kinetic_energy_and_motion": "O 54%, P 46%; stretches P–O"}, {"frequency_cm-1": 1251, "symmetry": "A", "area_percent_of_strongest": 17, "kinetic_energy_and_motion": "O 55%, P 45%; stretches P–O"}, {"frequency_cm-1": 1257, "symmetry": "A", "area_percent_of_strongest": 5, "kinetic_energy_and_motion": "O 55%, P 45%; stretches P–O"}, {"frequency_cm-1": 1263, "symmetry": "B", "area_percent_of_strongest": 3, "kinetic_energy_and_motion": "O 55%, P 45%; stretches P–O"}, {"frequency_cm-1": 1278, "symmetry": "B", "area_percent_of_strongest": 7, "kinetic_energy_and_motion": "O 56%, P 44%; stretches P–O"}, {"frequency_cm-1": 1284, "symmetry": "A", "area_percent_of_strongest": 10, "kinetic_energy_and_motion": "O 56%, P 44%; stretches P–O"}, {"frequency_cm-1": 1345, "symmetry": "B", "area_percent_of_strongest": "<1", "kinetic_energy_and_motion": "O 56%, P 44%; stretches P–O"}], "optical_modes_by_where_symmetry_allows_them": {"Raman and infrared": "53A + 52B"}, "mean_electronic_permittivity": 2.44}, "ground_state": {"method": "r²SCAN", "program": "our DFT code", "energy_above_hull_meV_per_atom": 7, "magnetic_order_without_4f_moments": "none"}, "notes_on_the_results": {"notes": ["Its lines under 50 cm⁻¹ aren't counted among the strongest, in the shares or in the efficiencies. They lie close to the laser's own line, and their areas go nearly as the inverse square of an unsure frequency. As calculated, and in percent of the strongest line above 50 cm⁻¹, those areas are 6 at 35, 4 at 42 and 4 at 44 cm⁻¹.", "In the vibration at 1183 cm⁻¹, with the largest move of an atom taken as 0.1 Å, the first-order changes of length include −0.05 to +0.15 Å for P–O (1.47 to 1.62 Å long, and changing most at 1.49), −0.08 to −0.03 Å for Nd–O (2.38 to 2.54 Å long, and changing most at 2.42) and −0.04 to +0.01 Å for Cs–O (3.03 to 3.60 Å long, and changing most at 3.21).", "For the three strongest lines above 50 cm⁻¹, the sites with at least 15% of the kinetic energy are: none in the A line at 1183 cm⁻¹; P4 (21%) and P1 (19%) in the A line at 673 cm⁻¹; O4 (19%), P3 (16%) and P2 (15%) in the A line at 712 cm⁻¹. An element's sites are numbered in the structure's order.", "Polar modes are given at their transverse frequencies, with only the Raman area that is scattered within about 15 cm⁻¹ of those. Their longitudinal and oblique waves scatter at other frequencies, up to 1350 cm⁻¹, and are left out of the lines, the total and the shares.", "The remaining notes are on the crystal's structure and ground state.", "The crystal lies 7 meV per atom above another structure of this formula, a measured one (COD 1541197) in space group P2_1/c."]}, "run_times": {"this_property": ["Our DFT code, r²SCAN DFPT Γ-point phonons, permittivity and Born charges with their ground state (36 atoms, 20 k-points): 41 min on 16 vCPUs (Intel Xeon).", "Our DFT code, r²SCAN DFPT Raman tensors and χ⁽²⁾ with their ground state (36 atoms, 12 k-points, 4×4×4 k-mesh for the field's response in a reduced basis): 22 min on 16 vCPUs (AMD EPYC).", "Together these used 17 vCPU-hours."]}}